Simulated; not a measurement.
{"material": "TaPd₃ on CdS(10-10)", "family": "metallic compounds on III–V and II–VI semiconductors", "design": {"semiconductor": "CdS", "face": "(10-10)", "contact": "TaPd3"}, "name": "TaPd₃ on CdS(10-10)", "semiconductor": "CdS", "semiconductor_face": "(10-10)", "contact": "TaPd3", "contact_structure": "relaxed from COD 1523443", "contact_space_group": "I4/mmm", "spin": "none, so any magnetic order is left out", "terminating_element": null, "segregated_element": null, "method": "Periodic cells of alternating semiconductor and contact, each with two interfaces and its own orientation of the contact, which takes the strain. The learned potential PET-MAD chose each cell's endings and arrangement. Our DFT code then relaxed all but the semiconductor's middle in r²SCAN (PAW, 480 eV). A barrier joins r²SCAN's Fermi level to the bulk's HSE06 band edges through the electrostatic potential in that middle, with spin–orbit coupling in the valence edge. It and the interface energy are means of the cell's two interfaces. The interface energy is against the bulk semiconductor and the strained contact, whose strain energy is the learned potential's, at the chemical potentials given, which are in the middle of any range that is left free, and against the pure element for any added atoms. That with no reservoir has each cell at the potentials that favour it least, of those that the two crystals allow. A relaxation has settled once its forces are under 0.12 eV/Å and the next step promises under 0.03 eV, or once they are under 0.35 eV/Å and two steps have gained under 0.03 eV.", "check_against_measurements": {"summary": "This method failed its comparison with measurements on such contacts. Against 47 published barriers of cleanly laid contacts on III–V crystals, nearly all pure metals and two on an antimony-covered face, it was 0.30 eV off (root mean square), and 0.19 eV too low on average. The difference between two contacts on one crystal was 0.22 eV off, which is worse than the 0.17 eV of predicting none, though the difference between two semiconductors under one metal did beat that. These compounds, the ordered alloys and interface energies are unchecked. So these values are this method's, and aren't known to be a real contact's.", "properties": {}}, "notes": ["every interface is clean and at 0 K; the search lets the outer 3 to 4 Å of each crystal mix, which for a reactive metal can take up most or all of the contact, as that may be only 11 Å thick", "the search is short and can miss the lowest arrangement, and the barriers have no image lowering or band bending", "the k-mesh is shifted to leave out the zone's centre, so states at a band's very edge aren't sampled; a negative barrier means that the Fermi level lies in the band, and its size is rough", "VASP supplied the band edges' small steps from the k-mesh to the true extrema, and the spin–orbit shift", "the comparison with measurements above has no II–VI crystal; in a separate one, electron barriers on ZnS, ZnTe and CdTe were nearly 0.4 eV too low"], "caution": "Some of these results are doubtful; see the notes after them.", "electron_barrier_eV": 0.22, "hole_barrier_eV": 1.95, "hse06_band_gap_eV": 2.16, "interface_energy_J_per_m2": 0.98, "interface_energy_with_no_reservoir_J_per_m2": 1.35, "values_are": "means over the cells", "cells_without_a_result": 0, "barrier_standard_error_eV": 0.13, "barrier_standard_error_is": "from these cells' scatter", "chemical_potentials_against_the_elements_eV": {"Cd": -0.81, "S": -0.81, "Ta": -0.98, "Pd": -0.33}, "cells": [{"contact_face": "(110)", "contact_strains_percent": [4.2, -1.6], "area_angstrom2": 113.1, "formula": "Cd58Pd86S59Ta25", "electron_barrier_eV": 0.09, "hole_barrier_eV": 2.08, "interface_energy_J_per_m2": 1.01, "rough_electron_barriers_at_the_semiconductors_upper_and_lower_faces_from_the_field_in_its_middle_eV": [0.15, 0.02], "k_mesh": [4, 2, 1], "largest_force_eV_per_angstrom": 0.093, "relaxation_settled": true, "thickest_mixed_layer_angstrom": 0.5, "contact_atoms": 111, "contact_atoms_over_3.6_angstrom_from_the_semiconductors": 73, "structure_from_the_learned_potential": {"lattice_angstrom": [[-8.341, 0.0, 0.0], [-4.17, -13.555, 0.0], [2.105, -1.334, 41.291]], "species": ["Pd", "Pd", "Pd", "Pd", "Pd", "Pd", "Pd", "Pd", "Pd", "Pd", "Pd", "Pd", "Pd", "Ta", "Pd", "Pd", "Ta", "Ta", "Ta", "Ta", "Pd", "Pd", "Pd", "Pd", "Pd", "Pd", "Pd", "Pd", "Pd", "Pd", "S", "S", "S", "Cd", "Pd", "Cd", "S", "S", "Cd", "Cd", "S", "S", "Cd", "Cd", "Cd", "Cd", "S", "S", "S", "S", "Cd", "Cd", "Cd", "S", "Cd", "S", "Cd", "S", "Cd", "S", "Cd", "S", "Cd", "S", "Cd", "S", "Cd", "S", "Cd", "S", "Cd", "S", "Cd", "S", "Cd", "S", "Cd", "S", "Cd", "S", "Cd", "S", "Cd", "S", "Cd", "S", "Cd", "S", "Cd", "S", "Cd", "S", "Cd", "S", "Cd", "S", "Cd", "S", "Cd", "S", "Cd", "S", "Cd", "S", "Cd", "S", "Cd", "S", "Cd", "S", "Cd", "S", "Cd", "S", "Cd", "S", "S", "S", "Cd", "S", "S", "Cd", "Cd", "Cd", "Cd", "Cd", "Cd", "Cd", "S", "S", "S", "S", "S", "Cd", "S", "S", "S", "Cd", "Cd", "Cd", "Cd", "Cd", "Cd", "Cd", "S", "S", "S", "S", "Pd", "Pd", "Pd", "Pd", "Pd", "Pd", "Pd", "Pd", "Pd", "Pd", "Ta", "Ta", "Ta", "Pd", "Pd", "Ta", "Pd", "Pd", "Ta", "Pd", "Pd", "Pd", "Pd", "Pd", "Pd", "Pd", "Pd", "Pd", "Pd", "Pd", "Ta", "Ta", "Ta", "Ta", "Ta", "Pd", "Pd", "Pd", "Pd", "Pd", "Pd", "Pd", "Pd", "Pd", "Pd", "Pd", "Pd", "Pd", "Pd", "Pd", "Ta", "Ta", "Ta", "Ta", "Ta", "Pd", "Pd", "Pd", "Pd", "Pd", "Pd", "Pd", "Pd", "Pd", "Pd", "Pd", "Pd", "Pd", "Pd", "Pd", "Ta", "Ta", "Ta", "Ta", "Ta", "Pd", "Pd", "Pd", "Pd", "Pd"], "cartesian_positions_angstrom": [[-2.109, -1.666, -15.293], [-6.228, -1.666, -15.293], [-10.426, -9.801, -15.293], [-6.25, -9.802, -15.293], [-6.227, -4.371, -15.268], [-2.108, -4.37, -15.267], [-10.423, -12.506, -15.237], [-6.254, -12.507, -15.237], [-6.234, -7.095, -15.247], [-10.443, -7.095, -15.248], [-8.338, -8.467, -13.957], [-4.167, -11.139, -13.934], [-4.168, -0.279, -13.934], [-8.339, -5.734, -13.914], [-8.338, -3.012, -13.884], [-4.166, -5.751, -13.888], [-4.168, -3.024, -13.899], [-4.168, -8.427, -13.876], [-8.34, -0.354, -13.842], [-8.338, -11.159, -13.851], [-2.091, -1.686, -12.607], [-6.245, -1.685, -12.607], [-10.468, -9.759, -12.606], [-6.213, -9.759, -12.605], [-6.336, -4.419, -12.587], [-1.998, -4.419, -12.588], [-6.112, -12.538, -12.558], [-10.564, -12.54, -12.557], [-10.228, -7.036, -12.54], [-6.443, -7.035, -12.54], [-8.339, -10.453, -11.544], [-4.167, -2.817, -11.48], [-4.167, -8.783, -11.436], [-4.168, -0.02, -11.124], [-8.34, -0.678, -11.084], [-4.171, -5.861, -10.997], [-10.11, -5.781, -10.341], [-6.578, -5.783, -10.342], [-6.877, -2.988, -10.268], [-1.467, -2.988, -10.266], [-10.637, -12.99, -10.069], [-6.042, -12.991, -10.067], [-10.671, -10.46, -10.01], [-6.007, -10.461, -10.01], [-6.282, -6.692, -7.964], [-2.06, -6.691, -7.961], [-6.268, -2.653, -7.812], [-2.075, -2.65, -7.81], [-10.433, -9.285, -7.854], [-6.253, -9.285, -7.856], [-2.067, -0.148, -7.592], [-6.276, -0.15, -7.594], [-4.173, -10.091, -6.599], [-4.171, -12.664, -6.584], [-8.342, -10.125, -6.618], [-8.343, -12.697, -6.622], [-8.342, -3.463, -6.563], [-8.34, -6.003, -6.638], [-4.172, -3.483, -6.592], [-4.172, -6.02, -6.692], [-8.341, -6.774, -4.214], [-8.341, -9.329, -4.214], [-4.17, -6.774, -4.214], [-4.17, -9.329, -4.214], [-8.341, -13.552, -4.214], [-4.17, -2.551, -4.214], [-4.17, -13.552, -4.214], [-8.341, -2.551, -4.214], [-10.426, -10.163, -3.01], [-10.426, -12.718, -3.01], [-6.256, -10.163, -3.01], [-6.256, -12.718, -3.01], [-6.256, -3.386, -3.01], [-6.256, -5.94, -3.01], [-2.085, -3.386, -3.01], [-2.085, -5.94, -3.01], [-6.256, -6.774, -0.602], [-6.256, -9.329, -0.602], [-2.085, -6.774, -0.602], [-10.426, -9.329, -0.602], [-6.256, -13.552, -0.602], [-2.085, -2.551, -0.602], [-10.426, -13.552, -0.602], [-6.256, -2.551, -0.602], [-8.341, -10.163, 0.602], [-8.341, -12.718, 0.602], [-4.17, -10.163, 0.602], [-4.17, -12.718, 0.602], [-4.17, -3.386, 0.602], [-4.17, -5.94, 0.602], [-8.341, -3.386, 0.602], [-8.341, -5.94, 0.602], [-4.17, -6.774, 3.01], [-4.17, -9.329, 3.01], [-8.341, -6.774, 3.01], [-8.341, -9.329, 3.01], [-4.17, -13.552, 3.01], [-8.341, -2.551, 3.01], [-8.341, -13.552, 3.01], [-4.17, -2.551, 3.01], [-6.256, -10.163, 4.214], [-6.256, -12.718, 4.214], [-10.426, -10.163, 4.214], [-10.426, -12.718, 4.214], [-2.085, -3.386, 4.214], [-2.085, -5.94, 4.214], [-6.256, -3.386, 4.214], [-6.256, -5.94, 4.214], [-2.084, -6.801, 6.585], [-10.424, -9.355, 6.637], [-6.254, -6.792, 6.587], [-6.254, -9.348, 6.632], [-10.423, -13.59, 6.574], [-6.253, -2.586, 6.662], [-6.254, -13.588, 6.586], [-2.082, -2.586, 6.668], [-4.167, -5.941, 7.764], [-8.342, -5.942, 7.764], [-8.335, -10.215, 7.796], [-4.16, -12.765, 7.777], [-8.346, -12.766, 7.779], [-4.174, -10.214, 7.797], [-8.333, -3.391, 7.875], [-4.173, -3.39, 7.875], [-4.186, -6.796, 10.119], [-8.325, -6.797, 10.12], [-8.314, -0.091, 10.145], [-4.188, -0.09, 10.148], [-8.318, -9.339, 10.214], [-4.191, -9.338, 10.215], [-8.338, -2.632, 10.362], [-4.167, -2.631, 10.362], [-6.25, -12.733, 11.17], [-10.425, -10.212, 11.229], [-10.422, -12.734, 11.304], [-6.255, -5.914, 11.309], [-2.084, -6.148, 11.365], [-6.255, -10.198, 11.388], [-2.084, -3.614, 11.403], [-6.253, -3.385, 11.628], [-6.227, -6.819, 13.622], [-6.23, -12.936, 13.63], [-10.399, -6.841, 13.776], [-10.402, -12.697, 13.799], [-6.248, -9.745, 13.918], [-10.434, -9.688, 13.97], [-6.231, -2.14, 14.013], [-2.061, -3.672, 14.092], [-4.288, -11.138, 15.069], [-8.178, -11.137, 15.074], [-4.244, -8.412, 15.085], [-8.215, -8.41, 15.086], [-8.287, -2.99, 15.126], [-4.178, -2.991, 15.127], [-8.228, -5.715, 15.216], [-4.234, -5.716, 15.217], [-8.383, -0.27, 15.24], [-4.08, -0.268, 15.24], [-2.062, -4.359, 16.398], [-10.401, -9.779, 16.413], [-6.232, -1.639, 16.42], [-10.4, -7.068, 16.486], [-10.401, -12.452, 16.486], [-6.233, -12.494, 16.528], [-6.231, -4.35, 16.512], [-2.062, -1.64, 16.521], [-6.233, -7.055, 16.537], [-6.232, -9.766, 16.573], [-4.109, -11.13, 17.842], [-8.356, -11.129, 17.844], [-4.099, -8.418, 17.848], [-8.367, -8.418, 17.85], [-8.321, -2.998, 17.851], [-4.145, -2.997, 17.852], [-8.334, -5.706, 17.91], [-4.131, -5.706, 17.91], [-8.293, -0.287, 17.921], [-4.174, -0.288, 17.922], [-10.404, -12.487, 19.21], [-6.232, -9.773, 19.191], [-10.403, -7.061, 19.209], [-6.232, -4.353, 19.176], [-2.063, -1.64, 19.173], [-6.232, -12.474, 19.23], [-10.403, -9.776, 19.23], [-6.232, -7.078, 19.233], [-2.062, -4.341, 19.227], [-6.233, -1.658, 19.23], [-4.153, -11.13, 20.576], [-8.315, -8.421, 20.586], [-4.152, -5.711, 20.604], [-8.317, -2.999, 20.578], [-4.145, -0.287, 20.612], [-8.322, -0.287, 20.613], [-8.314, -11.131, 20.577], [-4.152, -8.422, 20.587], [-8.316, -5.711, 20.605], [-4.15, -2.999, 20.58], [-6.233, -1.644, 21.947], [-6.233, -12.489, 21.959], [-10.403, -9.777, 21.934], [-6.233, -7.064, 21.954], [-2.062, -4.354, 21.933], [-2.062, -1.644, 21.945], [-10.403, -12.488, 21.95], [-6.233, -9.774, 21.952], [-10.403, -7.068, 21.955], [-6.233, -4.355, 21.95], [-8.314, -0.29, 23.326], [-8.319, -11.132, 23.289], [-4.15, -8.42, 23.313], [-8.311, -5.711, 23.314], [-4.155, -3.0, 23.293], [-8.313, -3.0, 23.294], [-4.155, -0.29, 23.326], [-4.148, -11.133, 23.29], [-8.318, -8.42, 23.314], [-4.157, -5.711, 23.315], [-6.233, -4.349, 24.733], [-2.063, -1.636, 24.674], [-10.404, -12.496, 24.707], [-6.233, -9.771, 24.697], [-10.404, -7.07, 24.696], [-2.062, -4.356, 24.627], [-6.233, -1.651, 24.68], [-6.233, -12.487, 24.659], [-10.403, -9.782, 24.648], [-6.232, -7.064, 24.687]]}, "structure_relaxed_in_r2scan": {"lattice_angstrom": [[-8.341, 0.0, 0.0], [-4.17, -13.555, 0.0], [2.105, -1.333, 41.284]], "species": ["Pd", "Pd", "Pd", "Pd", "Pd", "Pd", "Pd", "Pd", "Pd", "Pd", "Pd", "Pd", "Pd", "Ta", "Pd", "Pd", "Ta", "Ta", "Ta", "Ta", "Pd", "Pd", "Pd", "Pd", "Pd", "Pd", "Pd", "Pd", "Pd", "Pd", "S", "S", "S", "Cd", "Pd", "Cd", "S", "S", "Cd", "Cd", "S", "S", "Cd", "Cd", "Cd", "Cd", "S", "S", "S", "S", "Cd", "Cd", "Cd", "S", "Cd", "S", "Cd", "S", "Cd", "S", "Cd", "S", "Cd", "S", "Cd", "S", "Cd", "S", "Cd", "S", "Cd", "S", "Cd", "S", "Cd", "S", "Cd", "S", "Cd", "S", "Cd", "S", "Cd", "S", "Cd", "S", "Cd", "S", "Cd", "S", "Cd", "S", "Cd", "S", "Cd", "S", "Cd", "S", "Cd", "S", "Cd", "S", "Cd", "S", "Cd", "S", "Cd", "S", "Cd", "S", "Cd", "S", "Cd", "S", "Cd", "S", "S", "S", "Cd", "S", "S", "Cd", "Cd", "Cd", "Cd", "Cd", "Cd", "Cd", "S", "S", "S", "S", "S", "Cd", "S", "S", "S", "Cd", "Cd", "Cd", "Cd", "Cd", "Cd", "Cd", "S", "S", "S", "S", "Pd", "Pd", "Pd", "Pd", "Pd", "Pd", "Pd", "Pd", "Pd", "Pd", "Ta", "Ta", "Ta", "Pd", "Pd", "Ta", "Pd", "Pd", "Ta", "Pd", "Pd", "Pd", "Pd", "Pd", "Pd", "Pd", "Pd", "Pd", "Pd", "Pd", "Ta", "Ta", "Ta", "Ta", "Ta", "Pd", "Pd", "Pd", "Pd", "Pd", "Pd", "Pd", "Pd", "Pd", "Pd", "Pd", "Pd", "Pd", "Pd", "Pd", "Ta", "Ta", "Ta", "Ta", "Ta", "Pd", "Pd", "Pd", "Pd", "Pd", "Pd", "Pd", "Pd", "Pd", "Pd", "Pd", "Pd", "Pd", "Pd", "Pd", "Ta", "Ta", "Ta", "Ta", "Ta", "Pd", "Pd", "Pd", "Pd", "Pd"], "cartesian_positions_angstrom": [[-2.112, -1.668, -15.287], [-6.224, -1.669, -15.285], [-10.428, -9.799, -15.291], [-6.252, -9.8, -15.292], [-6.224, -4.378, -15.285], [-2.111, -4.377, -15.284], [-10.417, -12.509, -15.236], [-6.262, -12.509, -15.236], [-6.226, -7.09, -15.245], [-10.45, -7.09, -15.247], [-8.34, -8.43, -13.986], [-4.17, -11.165, -13.969], [-4.169, -0.26, -13.943], [-8.34, -5.733, -13.932], [-8.338, -3.021, -13.936], [-4.166, -5.752, -13.903], [-4.169, -3.029, -13.928], [-4.169, -8.437, -13.919], [-8.338, -0.348, -13.829], [-8.339, -11.148, -13.893], [-2.076, -1.68, -12.618], [-6.262, -1.679, -12.618], [-10.451, -9.753, -12.633], [-6.227, -9.752, -12.634], [-6.345, -4.402, -12.608], [-1.988, -4.4, -12.606], [-6.097, -12.536, -12.544], [-10.582, -12.536, -12.542], [-10.21, -7.031, -12.518], [-6.465, -7.032, -12.518], [-8.337, -10.512, -11.567], [-4.167, -2.824, -11.49], [-4.17, -8.74, -11.465], [-4.166, -0.018, -11.147], [-8.339, -0.657, -11.082], [-4.174, -5.832, -11.04], [-10.133, -5.754, -10.3], [-6.556, -5.749, -10.297], [-6.888, -2.991, -10.284], [-1.454, -2.989, -10.281], [-10.642, -12.958, -10.065], [-6.032, -12.956, -10.062], [-10.67, -10.418, -10.054], [-6.006, -10.417, -10.053], [-6.285, -6.7, -7.969], [-2.057, -6.701, -7.969], [-6.26, -2.64, -7.792], [-2.081, -2.64, -7.79], [-10.43, -9.291, -7.844], [-6.252, -9.29, -7.843], [-2.059, -0.132, -7.616], [-6.284, -0.132, -7.617], [-4.171, -10.099, -6.615], [-4.171, -12.659, -6.559], [-8.342, -10.139, -6.634], [-8.342, -12.699, -6.608], [-8.34, -3.461, -6.587], [-8.342, -5.998, -6.618], [-4.171, -3.49, -6.615], [-4.171, -6.028, -6.669], [-8.341, -6.774, -4.214], [-8.341, -9.329, -4.214], [-4.17, -6.774, -4.214], [-4.17, -9.329, -4.214], [-8.341, -13.552, -4.214], [-4.17, -2.551, -4.214], [-4.17, -13.552, -4.214], [-8.341, -2.551, -4.214], [-10.426, -10.163, -3.01], [-10.426, -12.718, -3.01], [-6.256, -10.163, -3.01], [-6.256, -12.718, -3.01], [-6.256, -3.386, -3.01], [-6.256, -5.94, -3.01], [-2.085, -3.386, -3.01], [-2.085, -5.94, -3.01], [-6.256, -6.774, -0.602], [-6.256, -9.329, -0.602], [-2.085, -6.774, -0.602], [-10.426, -9.329, -0.602], [-6.256, -13.552, -0.602], [-2.085, -2.551, -0.602], [-10.426, -13.552, -0.602], [-6.256, -2.551, -0.602], [-8.341, -10.163, 0.602], [-8.341, -12.718, 0.602], [-4.17, -10.163, 0.602], [-4.17, -12.718, 0.602], [-4.17, -3.386, 0.602], [-4.17, -5.94, 0.602], [-8.341, -3.386, 0.602], [-8.341, -5.94, 0.602], [-4.17, -6.774, 3.01], [-4.17, -9.329, 3.01], [-8.341, -6.774, 3.01], [-8.341, -9.329, 3.01], [-4.17, -13.552, 3.01], [-8.341, -2.551, 3.01], [-8.341, -13.552, 3.01], [-4.17, -2.551, 3.01], [-6.256, -10.163, 4.214], [-6.256, -12.718, 4.214], [-10.426, -10.163, 4.214], [-10.426, -12.718, 4.214], [-2.085, -3.386, 4.214], [-2.085, -5.94, 4.214], [-6.256, -3.386, 4.214], [-6.256, -5.94, 4.214], [-2.082, -6.804, 6.605], [-10.424, -9.355, 6.622], [-6.253, -6.8, 6.604], [-6.253, -9.352, 6.621], [-10.423, -13.595, 6.593], [-6.253, -2.587, 6.651], [-6.253, -13.596, 6.605], [-2.082, -2.591, 6.659], [-4.167, -5.938, 7.753], [-8.339, -5.938, 7.753], [-8.336, -10.222, 7.806], [-4.161, -12.768, 7.773], [-8.344, -12.768, 7.773], [-4.17, -10.222, 7.807], [-8.331, -3.39, 7.899], [-4.174, -3.39, 7.899], [-4.191, -6.789, 10.136], [-8.31, -6.789, 10.136], [-8.313, -0.087, 10.177], [-4.186, -0.087, 10.178], [-8.322, -9.328, 10.188], [-4.182, -9.328, 10.189], [-8.334, -2.626, 10.357], [-4.167, -2.627, 10.357], [-6.249, -12.707, 11.158], [-10.422, -10.157, 11.304], [-10.42, -12.692, 11.272], [-6.251, -5.885, 11.287], [-2.08, -6.129, 11.324], [-6.253, -10.165, 11.387], [-2.081, -3.59, 11.458], [-6.251, -3.352, 11.705], [-6.231, -6.761, 13.636], [-6.235, -12.937, 13.639], [-10.407, -6.853, 13.777], [-10.4, -12.69, 13.806], [-6.25, -9.715, 13.886], [-10.417, -9.678, 13.948], [-6.236, -2.056, 14.003], [-2.065, -3.767, 14.089], [-4.292, -11.134, 15.09], [-8.179, -11.136, 15.088], [-4.236, -8.428, 15.092], [-8.228, -8.428, 15.091], [-8.302, -2.992, 15.196], [-4.169, -2.991, 15.2], [-8.249, -5.714, 15.2], [-4.221, -5.714, 15.204], [-8.37, -0.28, 15.213], [-4.097, -0.282, 15.217], [-2.067, -4.332, 16.442], [-10.404, -9.787, 16.424], [-6.234, -1.682, 16.452], [-10.399, -7.063, 16.499], [-10.408, -12.463, 16.505], [-6.234, -12.513, 16.551], [-6.236, -4.391, 16.537], [-2.061, -1.606, 16.546], [-6.233, -7.039, 16.552], [-6.234, -9.772, 16.595], [-4.117, -11.132, 17.84], [-8.352, -11.134, 17.839], [-4.107, -8.422, 17.836], [-8.361, -8.424, 17.837], [-8.315, -3.001, 17.859], [-4.151, -3.001, 17.862], [-8.342, -5.71, 17.89], [-4.124, -5.71, 17.89], [-8.291, -0.289, 17.902], [-4.177, -0.29, 17.902], [-10.404, -12.486, 19.21], [-6.233, -9.774, 19.19], [-10.403, -7.067, 19.2], [-6.232, -4.346, 19.172], [-2.065, -1.652, 19.172], [-6.235, -12.481, 19.222], [-10.404, -9.779, 19.213], [-6.233, -7.072, 19.221], [-2.063, -4.345, 19.233], [-6.234, -1.651, 19.241], [-4.153, -11.129, 20.568], [-8.317, -8.425, 20.57], [-4.15, -5.713, 20.585], [-8.32, -3.0, 20.572], [-4.145, -0.286, 20.599], [-8.322, -0.285, 20.599], [-8.315, -11.13, 20.567], [-4.15, -8.425, 20.57], [-8.317, -5.713, 20.587], [-4.147, -2.999, 20.578], [-6.232, -1.644, 21.947], [-6.233, -12.491, 21.954], [-10.404, -9.78, 21.918], [-6.233, -7.063, 21.943], [-2.064, -4.355, 21.928], [-2.06, -1.644, 21.95], [-10.404, -12.486, 21.938], [-6.234, -9.774, 21.938], [-10.404, -7.068, 21.94], [-6.235, -4.356, 21.937], [-8.313, -0.29, 23.316], [-8.314, -11.131, 23.282], [-4.15, -8.422, 23.298], [-8.312, -5.71, 23.292], [-4.159, -2.999, 23.291], [-8.307, -2.999, 23.288], [-4.154, -0.289, 23.318], [-4.154, -11.131, 23.282], [-8.317, -8.421, 23.297], [-4.155, -5.711, 23.293], [-6.233, -4.35, 24.696], [-2.065, -1.641, 24.673], [-10.404, -12.496, 24.694], [-6.234, -9.772, 24.68], [-10.404, -7.071, 24.672], [-2.062, -4.35, 24.609], [-6.233, -1.649, 24.683], [-6.233, -12.489, 24.638], [-10.404, -9.783, 24.624], [-6.233, -7.066, 24.673]]}}, {"contact_face": "(103)", "contact_strains_percent": [4.2, -1.7], "area_angstrom2": 113.1, "formula": "Cd55Pd71S58Ta20", "electron_barrier_eV": 0.35, "hole_barrier_eV": 1.81, "interface_energy_J_per_m2": 0.95, "depth_of_the_deepest_atom_whose_bonding_differs_from_the_bulks_angstrom": 3.4, "k_mesh": [4, 2, 1], "largest_force_eV_per_angstrom": 0.098, "relaxation_settled": true, "thickest_mixed_layer_angstrom": 0.0, "contact_atoms": 91, "contact_atoms_over_3.6_angstrom_from_the_semiconductors": 50, "structure_from_the_learned_potential": {"lattice_angstrom": [[4.17, 6.778, 0.0], [-12.511, 6.778, 0.0], [-1.68, -2.171, 37.428]], "species": ["Pd", "Pd", "Pd", "Pd", "Pd", "Pd", "Pd", "Pd", "Pd", "Pd", "Pd", "Pd", "Ta", "Ta", "Ta", "Ta", "Pd", "Pd", "Pd", "Pd", "Pd", "Pd", "Pd", "Pd", "Pd", "Pd", "Pd", "Pd", "S", "Cd", "Cd", "S", "S", "S", "S", "Cd", "Cd", "Cd", "S", "S", "Cd", "S", "Cd", "Cd", "S", "S", "S", "S", "Cd", "Cd", "Cd", "S", "Cd", "Cd", "Cd", "S", "S", "S", "Cd", "Cd", "S", "Cd", "S", "Cd", "S", "Cd", "S", "Cd", "S", "Cd", "S", "Cd", "S", "Cd", "S", "Cd", "S", "Cd", "S", "Cd", "S", "Cd", "S", "Cd", "S", "Cd", "S", "Cd", "S", "Cd", "S", "Cd", "S", "Cd", "S", "Cd", "S", "Cd", "S", "Cd", "S", "Cd", "S", "Cd", "S", "Cd", "S", "Cd", "S", "Cd", "S", "Cd", "S", "Cd", "S", "Cd", "S", "Cd", "S", "Cd", "S", "Cd", "S", "Cd", "S", "Cd", "Cd", "S", "Cd", "S", "Cd", "S", "S", "Cd", "S", "S", "S", "S", "Cd", "Cd", "S", "Pd", "Pd", "Pd", "Pd", "Pd", "Pd", "Pd", "Pd", "Pd", "Pd", "Pd", "Ta", "Ta", "Ta", "Ta", "Pd", "Pd", "Pd", "Pd", "Pd", "Pd", "Pd", "Pd", "Pd", "Pd", "Pd", "Pd", "Ta", "Ta", "Ta", "Ta", "Pd", "Pd", "Pd", "Pd", "Pd", "Pd", "Pd", "Pd", "Pd", "Pd", "Pd", "Pd", "Ta", "Ta", "Ta", "Ta", "Pd", "Pd", "Pd", "Pd", "Pd", "Pd", "Pd", "Pd", "Pd", "Pd", "Pd", "Pd", "Ta", "Ta", "Ta", "Ta"], "cartesian_positions_angstrom": [[1.015, 5.942, -17.93], [-6.279, 7.632, -17.939], [-4.203, 11.024, -17.924], [-1.068, 2.522, -17.921], [-11.159, 8.0, -17.427], [-1.773, 9.717, -17.377], [-3.873, 6.343, -17.363], [-9.048, 11.398, -17.362], [-1.461, 5.005, -16.908], [-8.737, 6.728, -16.848], [-6.669, 10.1, -16.882], [0.628, 8.422, -16.869], [0.966, 3.753, -16.339], [2.984, 7.081, -16.284], [-6.373, 5.386, -16.268], [-4.271, 8.838, -16.279], [-3.964, 4.122, -15.857], [-1.931, 7.51, -15.817], [-7.095, 12.582, -15.814], [-9.198, 9.2, -15.779], [0.552, 6.175, -15.17], [-6.717, 7.868, -15.16], [-1.39, 2.78, -15.134], [-4.617, 11.256, -15.12], [2.885, 4.891, -14.693], [-2.181, 9.942, -14.671], [-11.533, 8.318, -14.695], [-4.326, 6.566, -14.62], [-9.436, 7.096, -14.485], [-2.029, 5.232, -14.128], [-7.25, 10.418, -14.034], [-4.779, 8.912, -13.932], [-6.37, 5.471, -13.883], [-1.135, 0.58, -13.873], [-0.828, 7.501, -13.512], [-3.646, 2.894, -13.45], [0.613, 3.926, -13.403], [-4.223, 6.602, -11.731], [-8.251, 10.903, -11.651], [-4.214, 10.96, -11.48], [-8.389, 13.425, -11.449], [-4.149, 4.041, -11.246], [-0.151, 6.836, -11.086], [-8.35, 6.59, -11.18], [0.035, 4.291, -11.042], [-6.217, 7.58, -10.362], [-10.489, 7.618, -10.342], [2.098, 7.562, -10.199], [-6.198, 10.149, -10.234], [-10.253, 10.16, -10.195], [-2.233, 10.121, -10.224], [-2.364, 7.563, -10.165], [-2.083, 3.328, -9.997], [-6.239, 6.771, -7.911], [-10.441, 6.777, -7.875], [-6.276, 10.998, -7.848], [2.16, 4.186, -7.8], [-6.261, 4.217, -7.826], [-2.18, 6.769, -7.759], [2.087, 6.741, -7.768], [-2.078, 4.219, -7.661], [-4.218, 3.358, -6.592], [-0.031, 7.58, -6.642], [0.062, 3.376, -6.597], [0.016, 0.824, -6.631], [-4.18, 10.209, -6.626], [-4.247, 7.646, -6.599], [-8.289, 10.113, -6.58], [-8.338, 7.565, -6.673], [0.0, 6.781, -4.214], [0.0, 4.226, -4.214], [0.0, 0.003, -4.214], [-8.341, 11.004, -4.214], [-4.17, 6.781, -4.214], [-4.17, 4.226, -4.214], [-8.341, 6.781, -4.214], [-4.17, 11.004, -4.214], [-2.085, 3.392, -3.01], [2.085, 7.615, -3.01], [2.085, 3.392, -3.01], [-10.426, 7.615, -3.01], [-6.256, 3.392, -3.01], [-2.085, 7.615, -3.01], [-6.256, 10.169, -3.01], [-6.256, 7.615, -3.01], [2.085, 6.781, -0.602], [2.085, 4.226, -0.602], [-10.426, 6.781, -0.602], [-6.256, 11.004, -0.602], [-2.085, 6.781, -0.602], [-2.085, 4.226, -0.602], [-6.256, 6.781, -0.602], [-6.256, 4.226, -0.602], [0.0, 3.392, 0.602], [0.0, 0.837, 0.602], [-8.341, 10.169, 0.602], [-8.341, 7.615, 0.602], [-4.17, 3.392, 0.602], [0.0, 7.615, 0.602], [-4.17, 10.169, 0.602], [-4.17, 7.615, 0.602], [0.0, 0.003, 3.01], [-8.341, 11.004, 3.01], [-8.341, 6.781, 3.01], [-4.17, 11.004, 3.01], [0.0, 6.781, 3.01], [0.0, 4.226, 3.01], [-4.17, 6.781, 3.01], [-4.17, 4.226, 3.01], [2.085, 3.392, 4.214], [-10.426, 7.615, 4.214], [-6.256, 10.169, 4.214], [-6.256, 7.615, 4.214], [-2.085, 3.392, 4.214], [2.085, 7.615, 4.214], [-6.256, 3.392, 4.214], [-2.085, 7.615, 4.214], [-10.312, 6.67, 6.544], [-6.393, 10.911, 6.656], [-6.419, 6.717, 6.489], [-6.347, 4.191, 6.604], [2.107, 6.851, 6.709], [2.158, 4.259, 6.664], [-2.06, 6.779, 6.622], [-2.013, 4.227, 6.639], [-4.265, 9.937, 7.514], [0.074, 3.324, 7.746], [-0.05, 7.766, 7.816], [-4.178, 3.52, 7.764], [0.206, 0.786, 7.785], [-8.408, 9.984, 7.956], [-4.281, 7.471, 7.714], [-8.372, 7.412, 8.084], [-6.053, 6.939, 9.539], [-4.274, 4.737, 10.011], [0.342, 5.132, 10.07], [-4.187, 10.627, 10.078], [-1.676, 1.898, 10.147], [-11.375, 7.241, 10.168], [-0.211, 7.907, 10.389], [-8.849, 10.659, 10.498], [-8.805, 6.193, 10.637], [-1.907, 4.434, 10.767], [-6.878, 9.297, 10.829], [-6.473, 4.824, 11.267], [2.553, 6.425, 11.287], [0.502, 2.99, 11.282], [-4.523, 8.147, 11.407], [-9.415, 8.56, 11.844], [-7.234, 11.871, 11.878], [-4.156, 3.368, 11.971], [-2.137, 6.802, 12.016], [-4.852, 10.611, 12.341], [0.236, 5.461, 12.44], [-1.787, 2.1, 12.479], [-6.992, 7.183, 12.449], [-9.832, 10.977, 12.981], [-11.902, 7.575, 12.987], [-2.477, 9.282, 13.013], [-4.593, 5.893, 13.058], [-9.48, 6.313, 13.37], [-0.069, 7.936, 13.419], [-7.413, 9.691, 13.502], [-2.208, 4.576, 13.543], [0.219, 3.285, 14.051], [2.318, 6.66, 14.066], [-7.075, 4.978, 14.048], [-4.978, 8.395, 14.097], [-7.789, 12.149, 14.575], [-4.67, 3.674, 14.602], [-9.884, 8.742, 14.548], [-2.573, 7.074, 14.609], [-5.382, 10.866, 15.133], [-2.275, 2.351, 15.19], [-7.484, 7.448, 15.115], [-0.174, 5.754, 15.164], [-2.967, 9.545, 15.686], [0.159, 1.064, 15.672], [-5.064, 6.146, 15.691], [2.253, 4.427, 15.65], [-7.831, 9.916, 16.23], [-0.547, 8.223, 16.223], [-9.927, 6.534, 16.203], [-2.633, 4.834, 16.261], [1.863, 6.897, 16.782], [-7.522, 5.223, 16.777], [-0.218, 3.526, 16.779], [-5.427, 8.627, 16.78], [-8.236, 12.382, 17.284], [-5.107, 3.91, 17.317], [-10.316, 8.984, 17.296], [-3.02, 7.305, 17.316], [-5.822, 11.088, 17.891], [-2.683, 2.59, 17.878], [-7.897, 7.686, 17.858], [-0.6, 5.996, 17.879], [1.817, 4.67, 18.387], [-3.391, 9.777, 18.397], [-0.254, 1.298, 18.41], [-5.481, 6.392, 18.39], [-0.986, 8.465, 18.954], [-10.355, 6.767, 18.958], [-3.092, 5.074, 18.98], [-8.287, 10.145, 18.951]]}, "structure_relaxed_in_r2scan": {"lattice_angstrom": [[4.17, 6.778, 0.0], [-12.511, 6.778, 0.0], [-1.658, -2.178, 37.42]], "species": ["Pd", "Pd", "Pd", "Pd", "Pd", "Pd", "Pd", "Pd", "Pd", "Pd", "Pd", "Pd", "Ta", "Ta", "Ta", "Ta", "Pd", "Pd", "Pd", "Pd", "Pd", "Pd", "Pd", "Pd", "Pd", "Pd", "Pd", "Pd", "S", "Cd", "Cd", "S", "S", "S", "S", "Cd", "Cd", "Cd", "S", "S", "Cd", "S", "Cd", "Cd", "S", "S", "S", "S", "Cd", "Cd", "Cd", "S", "Cd", "Cd", "Cd", "S", "S", "S", "Cd", "Cd", "S", "Cd", "S", "Cd", "S", "Cd", "S", "Cd", "S", "Cd", "S", "Cd", "S", "Cd", "S", "Cd", "S", "Cd", "S", "Cd", "S", "Cd", "S", "Cd", "S", "Cd", "S", "Cd", "S", "Cd", "S", "Cd", "S", "Cd", "S", "Cd", "S", "Cd", "S", "Cd", "S", "Cd", "S", "Cd", "S", "Cd", "S", "Cd", "S", "Cd", "S", "Cd", "S", "Cd", "S", "Cd", "S", "Cd", "S", "Cd", "S", "Cd", "S", "Cd", "S", "Cd", "Cd", "S", "Cd", "S", "Cd", "S", "S", "Cd", "S", "S", "S", "S", "Cd", "Cd", "S", "Pd", "Pd", "Pd", "Pd", "Pd", "Pd", "Pd", "Pd", "Pd", "Pd", "Pd", "Ta", "Ta", "Ta", "Ta", "Pd", "Pd", "Pd", "Pd", "Pd", "Pd", "Pd", "Pd", "Pd", "Pd", "Pd", "Pd", "Ta", "Ta", "Ta", "Ta", "Pd", "Pd", "Pd", "Pd", "Pd", "Pd", "Pd", "Pd", "Pd", "Pd", "Pd", "Pd", "Ta", "Ta", "Ta", "Ta", "Pd", "Pd", "Pd", "Pd", "Pd", "Pd", "Pd", "Pd", "Pd", "Pd", "Pd", "Pd", "Ta", "Ta", "Ta", "Ta"], "cartesian_positions_angstrom": [[1.015, 5.935, -17.924], [-6.274, 7.642, -17.934], [-4.2, 11.022, -17.917], [-1.056, 2.528, -17.918], [-11.155, 8.011, -17.42], [-1.754, 9.72, -17.394], [-3.866, 6.346, -17.362], [-9.042, 11.381, -17.335], [-1.455, 5.028, -16.884], [-8.773, 6.734, -16.804], [-6.676, 10.115, -16.881], [0.617, 8.424, -16.853], [0.954, 3.757, -16.349], [2.951, 7.089, -16.315], [-6.332, 5.383, -16.303], [-4.265, 8.822, -16.274], [-3.939, 4.14, -15.865], [-1.922, 7.538, -15.795], [-7.074, 12.593, -15.808], [-9.254, 9.202, -15.729], [0.573, 6.171, -15.156], [-6.713, 7.838, -15.181], [-1.371, 2.78, -15.141], [-4.574, 11.238, -15.126], [2.954, 4.941, -14.657], [-2.152, 9.999, -14.715], [-11.562, 8.254, -14.655], [-4.331, 6.576, -14.624], [-9.473, 7.128, -14.464], [-2.04, 5.239, -14.127], [-7.247, 10.39, -14.064], [-4.859, 8.955, -13.942], [-6.43, 5.528, -13.884], [-1.22, 0.618, -13.877], [-0.817, 7.47, -13.458], [-3.675, 2.864, -13.496], [0.656, 3.918, -13.419], [-4.247, 6.636, -11.766], [-8.242, 10.926, -11.638], [-4.206, 10.944, -11.44], [-8.387, 13.46, -11.513], [-4.14, 4.063, -11.27], [-0.136, 6.807, -11.072], [-8.342, 6.586, -11.246], [0.058, 4.265, -11.03], [-6.23, 7.586, -10.351], [-10.474, 7.613, -10.346], [2.111, 7.563, -10.187], [-6.207, 10.15, -10.231], [-10.228, 10.152, -10.2], [-2.199, 10.109, -10.234], [-2.36, 7.555, -10.162], [-2.086, 3.33, -10.028], [-6.238, 6.765, -7.922], [-10.439, 6.776, -7.895], [-6.276, 11.002, -7.829], [2.161, 4.187, -7.789], [-6.252, 4.216, -7.818], [-2.182, 6.765, -7.77], [2.096, 6.737, -7.775], [-2.081, 4.218, -7.671], [-4.209, 3.349, -6.599], [-0.028, 7.576, -6.638], [0.056, 3.376, -6.61], [0.022, 0.827, -6.624], [-4.175, 10.204, -6.635], [-4.246, 7.646, -6.593], [-8.29, 10.106, -6.583], [-8.339, 7.562, -6.666], [0.0, 6.781, -4.214], [0.0, 4.226, -4.214], [0.0, 0.003, -4.214], [-8.341, 11.004, -4.214], [-4.17, 6.781, -4.214], [-4.17, 4.226, -4.214], [-8.341, 6.781, -4.214], [-4.17, 11.004, -4.214], [-2.085, 3.392, -3.01], [2.085, 7.615, -3.01], [2.085, 3.392, -3.01], [-10.426, 7.615, -3.01], [-6.256, 3.392, -3.01], [-2.085, 7.615, -3.01], [-6.256, 10.169, -3.01], [-6.256, 7.615, -3.01], [2.085, 6.781, -0.602], [2.085, 4.226, -0.602], [-10.426, 6.781, -0.602], [-6.256, 11.004, -0.602], [-2.085, 6.781, -0.602], [-2.085, 4.226, -0.602], [-6.256, 6.781, -0.602], [-6.256, 4.226, -0.602], [0.0, 3.392, 0.602], [0.0, 0.837, 0.602], [-8.341, 10.169, 0.602], [-8.341, 7.615, 0.602], [-4.17, 3.392, 0.602], [0.0, 7.615, 0.602], [-4.17, 10.169, 0.602], [-4.17, 7.615, 0.602], [0.0, 0.003, 3.01], [-8.341, 11.004, 3.01], [-8.341, 6.781, 3.01], [-4.17, 11.004, 3.01], [0.0, 6.781, 3.01], [0.0, 4.226, 3.01], [-4.17, 6.781, 3.01], [-4.17, 4.226, 3.01], [2.085, 3.392, 4.214], [-10.426, 7.615, 4.214], [-6.256, 10.169, 4.214], [-6.256, 7.615, 4.214], [-2.085, 3.392, 4.214], [2.085, 7.615, 4.214], [-6.256, 3.392, 4.214], [-2.085, 7.615, 4.214], [-10.31, 6.662, 6.55], [-6.391, 10.91, 6.636], [-6.423, 6.726, 6.503], [-6.344, 4.2, 6.586], [2.116, 6.839, 6.742], [2.14, 4.253, 6.66], [-2.064, 6.771, 6.646], [-1.996, 4.225, 6.627], [-4.258, 9.966, 7.552], [0.064, 3.366, 7.872], [-0.051, 7.785, 7.801], [-4.172, 3.542, 7.77], [0.214, 0.803, 7.774], [-8.401, 9.981, 7.958], [-4.284, 7.49, 7.688], [-8.374, 7.401, 8.036], [-6.057, 6.943, 9.56], [-4.306, 4.77, 9.987], [0.404, 5.158, 10.061], [-4.176, 10.57, 10.104], [-1.667, 1.883, 10.113], [-11.397, 7.242, 10.192], [-0.212, 7.909, 10.405], [-8.837, 10.611, 10.48], [-8.836, 6.117, 10.706], [-1.853, 4.386, 10.833], [-6.885, 9.314, 10.826], [-6.504, 4.826, 11.295], [2.493, 6.454, 11.314], [0.539, 3.01, 11.321], [-4.512, 8.178, 11.392], [-9.384, 8.544, 11.841], [-7.264, 11.851, 11.875], [-4.139, 3.402, 11.946], [-2.151, 6.793, 11.998], [-4.852, 10.585, 12.39], [0.219, 5.443, 12.456], [-1.767, 2.117, 12.461], [-6.97, 7.196, 12.466], [-9.8, 10.976, 12.972], [-11.903, 7.569, 12.988], [-2.476, 9.275, 13.021], [-4.581, 5.906, 13.033], [-9.504, 6.326, 13.398], [-0.074, 7.956, 13.4], [-7.425, 9.683, 13.51], [-2.216, 4.596, 13.55], [0.197, 3.286, 14.06], [2.309, 6.675, 14.073], [-7.096, 4.983, 14.056], [-4.995, 8.394, 14.084], [-7.8, 12.154, 14.583], [-4.682, 3.675, 14.584], [-9.904, 8.735, 14.557], [-2.555, 7.083, 14.605], [-5.394, 10.863, 15.137], [-2.268, 2.356, 15.179], [-7.494, 7.45, 15.118], [-0.168, 5.76, 15.161], [-2.979, 9.551, 15.685], [0.161, 1.061, 15.669], [-5.079, 6.146, 15.68], [2.251, 4.428, 15.642], [-7.833, 9.916, 16.236], [-0.543, 8.228, 16.219], [-9.929, 6.529, 16.224], [-2.631, 4.839, 16.262], [1.861, 6.899, 16.768], [-7.508, 5.221, 16.783], [-0.224, 3.535, 16.778], [-5.416, 8.623, 16.779], [-8.236, 12.382, 17.283], [-5.104, 3.91, 17.316], [-10.316, 8.985, 17.3], [-3.018, 7.304, 17.301], [-5.82, 11.089, 17.917], [-2.673, 2.59, 17.88], [-7.888, 7.684, 17.861], [-0.579, 5.993, 17.887], [1.832, 4.664, 18.402], [-3.39, 9.775, 18.394], [-0.241, 1.299, 18.411], [-5.471, 6.392, 18.393], [-0.965, 8.47, 18.944], [-10.328, 6.766, 18.952], [-3.075, 5.072, 18.975], [-8.266, 10.135, 18.937]]}}], "notes_on_the_results": {"notes": ["at electron barriers under 0.18 eV the Fermi level is inside r²SCAN's own conduction band, whose electrons may hold the barrier up", "the search could add or remove atoms at the chemical potentials given, as if from a reservoir, and the interface energy includes what that gained; had the two crystals been their only source, with pure elements left over, the same cells would give 1.35 J/m², or less if those elements reacted in turn", "the calculated gap is 0.2 to 0.4 eV narrower than the measured one"]}, "run_times": ["structure search with the learned potential PET-MAD, 3 runs (204 to 228 atoms): 1,381 to 1,825 s each on 16 vCPUs (AMD EPYC).", "r²SCAN relaxation in our DFT code, 2 runs (204 to 228 atoms): 345 to 617 s each on 60 vCPUs (Intel Xeon).", "r²SCAN single point in our DFT code (228 atoms): 1,773 s on 60 vCPUs (Intel Xeon).", "r²SCAN single point in our DFT code (204 atoms): 182 s on 60 vCPUs (AMD EPYC)."]}